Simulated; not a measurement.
{"formula": "LaAg", "space_group": "Pm-3m", "property": "electron–phonon coupling and superconductivity", "method": {"name": "An attempt at harmonic phonons and their coupling to the electrons by linear response in r²SCAN, without spin–orbit coupling", "program": "dft", "known_error": "In our tests, several metals that have been made had an imaginary phonon in PBEsol, and of the 48 that didn't, three had one in r²SCAN."}, "notes": ["The remaining notes are on the crystal's structure and ground state.", "A real form can lie above another if it is made at high pressure or temperature. DFT can also misrank two forms, as r²SCAN puts rutile above anatase, and hcp Co above bcc."], "caution": "The crystal's structure or ground state is in some doubt; see the notes after the results.", "structure": {"cell": {"a": 3.816}, "sites": [["La", "1a", 0, 0, 0], ["Ag", "1b", 0.5, 0.5, 0.5]], "relaxed_in": "r²SCAN", "starting_structure": "a calculated one from the Materials Project"}, "values": {"electron_phonon_coupling_lambda": null, "superconducting_temperature_K": null}, "measured": ["The measured superconducting critical temperature is about 1 K, by resistivity and heat capacity, on an arc-melted sample (Kumar et al., arXiv:0801.0363, 2008)."], "ground_state": {"method": "r²SCAN", "program": "dft", "energy_above_hull_meV_per_atom": 8, "magnetic_order": "none"}, "notes_on_the_results": {"notes": ["No value is given. In r²SCAN it has an imaginary harmonic phonon, of 1.8i meV at q = (0.5, 0.5, 0) in the reciprocal axes of the cell that is given, which is small enough to be an error of the meshes or the functional. Over the two modes of that frequency, Ag has 79% of the atoms' mean square displacement and La 21%. Of the mean square motion between Ag and its nearest neighbours (La), 6% is along the bonds and the rest across them. There were 4 runs, in which the phonons' mesh, the k-points and the Fermi surface's mesh stood for supercells of the following widths. At 16, 49 and 119 Å, some phonons came out imaginary between the calculated wavevectors. At 19, 38 and 137 Å, the same happened. At 22, 43 and 140 Å, a calculated phonon was imaginary, at 1.7i meV. At 22, 65 and 140 Å, a calculated phonon was imaginary, at 1.8i meV.", "The remaining notes are on the crystal's structure and ground state.", "The crystal lies 8 meV per atom above another structure of this formula, one built by analogy with a form of LaAu, in space group Pnma."]}, "run_times": {"this_property": ["r²SCAN single point (2 atoms, 256 k-points): 5 s on 4 vCPUs (AMD EPYC).", "r²SCAN relaxation, 2 runs (2 atoms): 5 s (4,000 k-points, 2 steps) and 8 s (13×13×13 k-mesh, 3 steps) on 4 vCPUs.", "r²SCAN DFPT electron–phonon coupling with its ground state, Boltzmann resistivity and Eliashberg equations, completed despite an imaginary phonon, 3 runs (2 atoms): from 2.8 min (1,024 k-points, 128-point q-mesh, 35,152-point fine k- and q-mesh) to 3.4 min (1,458 k-points, 54-point q-mesh, 21,296-point fine k- and q-mesh) on 16 vCPUs (AMD EPYC), summing to 9.2 min.", "r²SCAN DFPT electron–phonon coupling with its ground state, Boltzmann resistivity and Eliashberg equations, completed despite an imaginary phonon (2 atoms, 3,456 k-points, 128-point q-mesh, 35,152-point fine k- and q-mesh): 1.9 min on 60 vCPUs (Intel Xeon).", "Together these used 4.3 vCPU-hours."]}}